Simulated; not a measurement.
{"formula": "La2PtCu4Ge3", "space_group": "P-4m2", "property": "plasma frequency and Fermi velocity", "method": {"name": "r²SCAN", "program": "The DFT code and BoltzTraP2 26.3.1", "known_error": "In our tests on 28 metals, its plasma frequencies missed the measured ones by 13% in the median and were mostly too high, most of all in the magnets Fe and FeSn, at 1.7 and 2.6 times the measured."}, "notes": ["BoltzTraP2 interpolated the bands from 288 irreducible k-points. The sums over the Fermi surface are at 300 K, without spin–orbit coupling. The plasma frequency is Drude's, unscreened. All electrons are taken to have one mean free path λ, which isn't calculated. Correlations that make electrons heavier are left out."], "values": {"plasma_frequency_eV": 4.07, "rms_fermi_velocity_1e5_m_per_s": 5.33, "resistivity_times_mean_free_path_1e-16_ohm_m2": 17.6, "lowest_plasma_frequency_eV": 3.05, "highest_plasma_frequency_eV": 4.49, "resistivity_times_mean_free_path_along_best_axis_1e-16_ohm_m2": 15.3, "resistivity_times_mean_free_path_along_worst_axis_1e-16_ohm_m2": 25.1}, "structure": {"cell": {"a": 4.261, "c": 9.961}, "sites": [["La", "2g", 0, 0.5, 0.2503], ["Pt", "1a", 0, 0, 0], ["Cu", "1c", 0.5, 0.5, 0.5], ["Cu", "1d", 0, 0, 0.5], ["Cu", "2g", 0, 0.5, 0.867], ["Ge", "1b", 0.5, 0.5, 0], ["Ge", "2g", 0, 0.5, 0.6265]], "relaxed_in": "r²SCAN", "starting_structure": "a calculated one from the Alexandria database"}, "ground_state": {"method": "r²SCAN", "program": "dft", "energy_above_hull_meV_per_atom": 84, "magnetic_order": "none"}, "notes_on_the_results": {"notes": ["The plasma frequency is 4.49 eV in the ab plane and 3.05 along c, with a root mean square of 4.07. On their own k-mesh, these sums have 0.40 states per eV and atom at the Fermi level.", "The resistivity times λ is 15.3 × 10⁻¹⁶ Ω m² in the ab plane and 25.1 along c, with a harmonic mean of 17.6."]}, "run_times": {"this_property": ["r²SCAN single point with band energies (10 atoms, 256 k-points, bands at 50 k-points): 56 s on 4 vCPUs (Intel Xeon).", "r²SCAN single point with band energies, 4 runs (10 atoms, 256 k-points): from 18 s (bands at 320 k-points) to 39 s (bands at 288 k-points) on 16 vCPUs, summing to 1.7 min.", "BoltzTraP2, band interpolation and Boltzmann transport, 3 runs (10 atoms, 6 bands): from 6 s (50 irreducible k-points) to 7 s (288 irreducible k-points) on 4 vCPUs (AMD EPYC), summing to 20 s.", "Together these used 32 vCPU-minutes."]}}